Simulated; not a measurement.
{"formula": "NiTiF6", "space_group": "R-3", "property": "electric field gradients and quadrupole couplings", "method": {"name": "r²SCAN+U (U = 2.4 eV on Ni and 1.4 eV on Ti)", "program": "our DFT code", "known_error": "In our tests on 74 crystals, none a known magnet or with a U, 83 quadrupole couplings lay typically 10% from the measured ones, but small ones can be far off, and in four salts with nearly degenerate d orbitals Fe's Mössbauer splittings were mostly 1.6 to 3 times too large."}, "notes": ["The gradients are for atoms at rest. Vzz is the tensor's principal value of largest size. A coupling is the size of eQVzz/h, for the isotope's tabulated quadrupole moment Q (Stone, IAEA, INDC(NDS)-0833, 2021).", "The gradient at Ni is less sure than the known error says. In our repeats of gradients over 0.3 × 10²¹ V/m² that passed our other checks, our DFT code's and VASP's sizes differed by over a quarter at 17 of 48 sites of Ni and 12 of 44 of Ir, against 4% of all others.", "The gradients are those of the magnetic state, whose order, uneven filling of the orbitals or slight distortion can give a site a gradient or an asymmetry that the structure's symmetry forbids. Where it makes a site's atoms differ, the largest is given. An NQR line leaves out the hyperfine field of that order, which would split it.", "The remaining notes are on the crystal's structure and ground state.", "In our tests on five chlorides and bromides, the gap in r²SCAN with a U was up to 1.5 eV too narrow. We have tested no fluoride, whose gap may be several eV too narrow.", "r²SCAN+U can choose the wrong magnetic order, or give one to a crystal that really has none."], "structure": {"cell": {"a": 5.098, "c": 13.456}, "sites": [["Ni", "3a", 0, 0, 0], ["Ti", "3b", 0, 0, 0.5], ["F", "18f", 0.0115, 0.3948, 0.2472]], "relaxed_in": "r²SCAN+U (U = 2.4 eV on Ni and 1.4 eV on Ti)", "starting_structure": "a calculated one, made by putting other elements into a structure from the Materials Project or the Crystallography Open Database and relaxing it with the learned potential PET-OMat"}, "values": {"sites": {"Ni": {"Vzz_1e21_V_per_m2": -0.086, "asymmetry": 0.03, "isotope": "61Ni", "quadrupole_coupling_size_MHz": 0.337, "highest_NQR_line_MHz": 0.169}, "Ti": {"Vzz_1e21_V_per_m2": -0.36, "asymmetry": 0.03, "Vzz_axis": "along c", "isotope": "49Ti", "quadrupole_coupling_size_MHz": 2.13, "highest_NQR_line_MHz": 0.456}, "F": {"Vzz_1e21_V_per_m2": 9.33, "asymmetry": 0.18}}}, "ground_state": {"method": "r²SCAN+U", "program": "our DFT code", "energy_above_hull_meV_per_atom": 0, "magnetic_order": "antiferromagnetic"}, "run_times": {"this_property": ["Our DFT code, r²SCAN+U single point with electric field gradients (16 atoms, 256 k-points, spin-polarised): 47 s on 16 vCPUs (AMD EPYC)."]}}